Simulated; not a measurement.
{"defect": "a vacancy of O", "place": "3.1 Å into the amorphous Al₂O₃ from interface 1, β-Ga₂O₃(-201) under amorphous Al₂O₃", "stack": "amorphous Al₂O₃ on β-Ga₂O₃(-201)", "series": ["the O vacancy in a stack of amorphous Al₂O₃ on β-Ga₂O₃(-201), by its depth at interface 1, β-Ga₂O₃(-201) under amorphous Al₂O₃"], "model": "The clean cell has 270 atoms and is 10.6 × 10.6 Å in the plane. It repeats 14 Å of β-Ga₂O₃ and 11 Å of amorphous Al₂O₃, with no vacuum. The periodic stack has 14 Å of β-Ga₂O₃(-201), at its own lattice, and 11 Å of amorphous Al₂O₃, with two abrupt interfaces and no hydrogen. The glass was melted and quenched between the crystal's faces, with springs to keep the crystal whole, on the learned potential NEP89, and then annealed on the learned potential PET-MAD, while a restraint kept the layers from polarising along the normal. This one was chosen from 8 that r²SCAN relaxed, by their energies, gaps, built-in fields and odd coordinations. r²SCAN aged it by keeping whichever of 350 local disturbances lowered it, and relaxed its atoms and its period. It keeps a mean in-plane tension of 4 GPa, the interfaces' own included. It is one model of many possible local structures. The Al₂O₃ has partly ordered, following the crystal, with its O in five planes, so it is no true glass, though its band edges are taken as the glass's.", "method": "Plane-wave PAW DFT in our DFT code, with waves that fade out about a cutoff of 510 eV and end at 561, the one k-point (¼, ¼, ¼) and 0.01 eV of Gaussian smearing. The meta-GGA r²SCAN and the screened hybrid HSE06 each relaxed all the atoms, at a fixed lattice. The learned potential PET-MAD, which knows no charge, relaxed 44 starts near this site and proposed 12 forms. Rough neutral single points, and then the relaxed states' orbitals, suggested which charges could be stable with the Fermi level between about 0.4 and 5.8 eV on HSE06's scale below. No charge past ±4 was tried, nor past ±2 in a cell that differs from the clean one only by an O atom or an added H. r²SCAN relaxed the likeliest forms, and some that were built by rule, with the charge +2, +1 or 0. In each charge that it held, it also relaxed any new form among the lowest two that another learned potential found from those forms and 32 or more distortions. That search had two rounds, whose starts and forms are counted together, repeats included. The second had more and other distortions, and handed up to twice as many forms to r²SCAN. HSE06 relaxed the lowest of them and further starts, with the charge +2, +1 or 0. Each charge's lowest state was then solved again, in every functional, with a free spin and a search for lower electronic states. A charge counts only if it stays at the defect. Its periodic images are removed by this study's own solution of Komsa and Pasquarello's model, with a Gaussian charge and a fitted dipole between layers of calculated permittivity, lined up at the far atoms. As a check, HSE06 relaxed each state again in a cell of twice the area, without that search. A layer's band edges are calculated apart, in the same functional on a k-mesh, and lined up by the potential at its inner atoms. They are the bulk material's, and lack a thin layer's confinement, though a monolayer's are those of the lone sheet. A crystal's have r²SCAN's shift from spin–orbit coupling, which nothing else has, and a glass's lie in the tails of its bands. No energy has vibrations or temperature.", "known_errors": "Against 10 measured levels of dangling bonds at Si and SiC under SiO₂, HSE06 was 0.58 eV off on average (28% of the gap). That failed our check, as it did no better between like cases than predicting no change. On Si its +1/0 levels were on average 0.31 eV too low (28%), and its 0/−1 levels 0.13 eV too high (12%). On SiC those of a C adatom over a second-layer C, which may not be the measured centre, were 2.01 eV too high (62%). Against 46 measured levels of main-group defects in bulk crystals, placed in the middle of such stacks' channels, HSE06 gave a value for 43, and was 0.13 eV off on average (7% of the gap). That missed our marks, but beat predicting no change between like cases. Against 24 measured levels of transition metals placed likewise, HSE06 was 0.18 eV off on average (13% of the gap). That passed our check. Against 9 measured levels in insulators, which are less surely assigned, HSE06 gave a value for 7, and was 0.54 eV off on average (8% of the insulator's calculated gap), mostly too low. That missed our marks, but beat predicting no change between like cases. Against 36 measured valence offsets at insulators, HSE06 was 0.73 eV off on average (36% of their size), mostly too low. That missed our marks, but beat predicting no change between like cases. HSE06's isotropic hyperfine couplings were a median of 22% from 9 measured ones. That missed our marks, but beat predicting no change between like cases. This stack's HSE06 barrier for holes from β-Ga₂O₃ into amorphous Al₂O₃, as a mean over its interfaces, is 0.77 eV (14% of the latter layer's calculated gap) under the median of 3 laboratories' measurements, which span 0.8 eV. A 4×4 k-mesh moved r²SCAN's formation energies of seven defects by up to 0.03 eV (about 1%) in a stack on Si that is 12 Å wide, and a Si vacancy's by 0.18 eV (about 5%) in one of 11 Å. The search for forms had one round unless the method says two, and it can miss a lower one, above all in a glass. After one round, a harder search put some charge over 0.1 eV lower in r²SCAN in 18 of 70 random defects, by 0.55 eV on average (19% of those formation energies) and up to 1.3. After two, a third round did so in 8 of 50 others, by 0.47 eV on average (23% of those formation energies) and up to 1.0. A state with fewer than two unpaired electrons had our DFT code's light search for lower electronic states, and its standard one lowered none of 180 such states. In 139 defects, VASP's r²SCAN levels on the same structures differed by 0.02 eV on average (0.8% of the first layer's HSE06 gap).", "notes": ["No vacancy was annealed. An ionic glass can close up around an ionised one, so charge +2 may reach lower forms, which would raise its levels. In two bulk cells of amorphous IGZO, anneals gained 0.5 to 0.9 eV, though much of that may have been the glass's own ageing.", "The defect may have further levels in its own layer's wider gap, since a charge whose orbital lies in the bands of β-Ga₂O₃ can't be kept on it here.", "In HSE06 the valence band of amorphous Al₂O₃ reaches into the gap of β-Ga₂O₃, to 0.68 eV, so a level or a Fermi level under that lies in that band.", "At a level outside the gap of β-Ga₂O₃, one of the two charges would in time give its carrier to those bands. It stays at the defect here, since this thin cell's gap is wider or its own atoms hold it."], "conventions": "Edges, levels and orbitals count from each functional's own valence edge of β-Ga₂O₃, where that layer comes nearest to the defect. A formation energy has the Fermi level there, and exchanges atoms with O₂ molecules. Atoms keep their numbers in the clean stack. The near atoms' places count from the defect's centre, with z across the layers. Each is at its periodic image nearest that, so a bond may cross the cell's edge. An IAO charge is an atom's charge in our DFT code's intrinsic atomic orbitals. A distortion includes any shift of whole layers against each other, which so small a cell can exaggerate.", "the_site_in_the_clean_stack_in_HSE06": {"atoms": [{"atom": "O211", "bonds_angstrom": ["Al 1.830", "Al 1.934", "Al 1.962"], "bond_angles_degrees": [106.1, 124.4, 126.1], "iao_charge": -0.87}], "distances_between_its_neighbours_angstrom": [3.11, 3.33, 3.38]}, "band_edges_eV": {"HSE06": {"β-Ga₂O₃": {"valence": 0.0, "conduction": 4.19}, "amorphous Al₂O₃": {"valence": 0.68, "conduction": 6.12}}, "HISS": {"β-Ga₂O₃": {"valence": 0.0, "conduction": 5.35}, "amorphous Al₂O₃": {"valence": 0.74, "conduction": 7.24}}, "TASK": {"β-Ga₂O₃": {"valence": 0.0, "conduction": 4.22}, "amorphous Al₂O₃": {"valence": 0.72, "conduction": 6.84}}, "r²SCAN": {"β-Ga₂O₃": {"valence": 0.0, "conduction": 3.02}, "amorphous Al₂O₃": {"valence": 0.66, "conduction": 5.04}}, "G₀W₀ from HSE06, in the bulk crystal, on HSE06's scale, with no like correction to the defect's levels": {"known_error": "G₀W₀'s edges aren't shown to be better than the hybrids'. It has no vertex terms or vibrations, its gap of Si is 1.41 eV, or 26% over the 1.12 measured at room temperature, and a start from r²SCAN made seven crystals' gaps 6 to 15% narrower.", "β-Ga₂O₃": {"valence": -1.09, "conduction": 4.38}}}, "lowest held charges as the Fermi level rises through the gap of β-Ga₂O₃": {"HSE06": ["+2"], "HISS": ["+2"], "TASK": ["+2", "0"], "r²SCAN": ["+2"]}, "charge_transition_levels": [{"charges": "+2/+1", "eV": {"HSE06": 5.17, "HISS": 6.03, "TASK": 4.63, "r²SCAN": 4.22}, "against β-Ga₂O₃": {"over the conduction edge": ["HSE06", "HISS", "TASK", "r²SCAN"]}, "in_HSE06": {"both_charges_can_be_the_lowest": false, "mass_weighted_distortion_angstrom_root_u": 6.1, "note": "The two charges differ in their bonds, so the distortion and any relaxation energy include that rebonding, which may have a barrier.", "from the edges of β-Ga₂O₃, eV": {"over_valence": 5.17, "under_conduction": -0.98}, "from the edges of amorphous Al₂O₃, eV": {"over_valence": 4.49, "under_conduction": 0.95}, "at the fixed atoms of charge +1": {"vertical_level_eV": 2.4, "relaxation_energy_eV": 2.77}, "eV in a cell of twice the area": 5.11}}, {"charges": "+2/0", "eV": {"HSE06": 4.73, "HISS": 5.6, "TASK": 4.21, "r²SCAN": 3.85}, "against β-Ga₂O₃": {"over the conduction edge": ["HSE06", "HISS", "r²SCAN"], "in the gap": ["TASK"]}, "in_HSE06": {"both_charges_can_be_the_lowest": true, "mass_weighted_distortion_angstrom_root_u": 8.3, "note": "The two charges differ in their bonds, so the distortion and any relaxation energy include that rebonding, which may have a barrier.", "from the edges of β-Ga₂O₃, eV": {"over_valence": 4.73, "under_conduction": -0.54}, "from the edges of amorphous Al₂O₃, eV": {"over_valence": 4.05, "under_conduction": 1.38}, "eV in a cell of twice the area": 4.72}}, {"charges": "+1/0", "eV": {"HSE06": 4.3, "HISS": 5.17, "TASK": 3.8, "r²SCAN": 3.48}, "against β-Ga₂O₃": {"over the conduction edge": ["HSE06", "r²SCAN"], "in the gap": ["HISS", "TASK"]}, "in_HSE06": {"both_charges_can_be_the_lowest": false, "mass_weighted_distortion_angstrom_root_u": 2.8, "note": "The two charges differ in their bonds, so the distortion and any relaxation energy include that rebonding, which may have a barrier.", "from the edges of β-Ga₂O₃, eV": {"over_valence": 4.3, "under_conduction": -0.1}, "from the edges of amorphous Al₂O₃, eV": {"over_valence": 3.62, "under_conduction": 1.82}, "at the fixed atoms of charge 0": {"vertical_level_eV": 2.72, "relaxation_energy_eV": 1.57}, "eV in a cell of twice the area": 4.33}}], "U = E(q+1) + E(q−1) − 2E(q), in eV, by q": {"+1": {"HSE06": -0.87, "HISS": -0.86, "TASK": -0.83, "r²SCAN": -0.74}}, "charge_states": [{"charge": "+2", "formation_energy_eV": {"HSE06": -2.77, "HISS": -3.99, "r²SCAN": -0.69}, "in_HSE06": {"net_spin_moment_mu_B": 0, "atoms": [{"atom": "Al162", "bonds_angstrom": {"O259": 1.84, "O230": 1.873, "O262": 1.889, "O270": 1.898, "O231": 1.912}, "iao_charge": 1.34, "iao_charge_in_the_clean_stack": 1.34}, {"atom": "Al181", "bonds_angstrom": {"O240": 1.801, "O210": 1.875, "O250": 1.881, "O253": 1.899, "O233": 1.956}, "iao_charge": 1.32, "iao_charge_in_the_clean_stack": 1.28}, {"atom": "Al152", "bonds_angstrom": {"O261": 1.731, "O255": 1.791, "O217": 1.799, "O266": 1.821}, "bond_angles_degrees": [91.6, 96.9, 103.1, 104.1, 110.9, 139.3], "iao_charge": 1.33, "iao_charge_in_the_clean_stack": 1.26}, {"atom": "Al151", "bonds_angstrom": {"O229": 1.734, "O218": 1.777, "O208": 1.78, "O257": 1.798}, "bond_angles_degrees": [91.1, 100.9, 111.3, 113.0, 118.1, 118.2], "iao_charge": 1.37, "iao_charge_in_the_clean_stack": 1.33}, {"atom": "O259", "bonds_angstrom": {"Al162": 1.84, "Al168": 1.841, "Al164": 1.974}, "bond_angles_degrees": [90.6, 126.6, 132.4], "iao_charge": -0.9, "iao_charge_in_the_clean_stack": -0.92}, {"atom": "O233", "bonds_angstrom": {"Ga56": 1.848, "Al179": 1.852, "Al181": 1.956}, "bond_angles_degrees": [100.3, 114.5, 120.8], "iao_charge": -0.82, "iao_charge_in_the_clean_stack": -0.81}, {"atom": "Al193", "bonds_angstrom": {"O246": 1.849, "O221": 1.862, "O264": 1.88, "O232": 1.949, "O266": 2.015}, "iao_charge": 1.32, "iao_charge_in_the_clean_stack": 1.28}, {"atom": "O261", "bonds_angstrom": {"Al152": 1.731, "Al175": 1.779}, "bond_angles_degrees": [111.2], "iao_charge": -0.89, "iao_charge_in_the_clean_stack": -0.85}], "distances_across_the_defect_angstrom": {"Al181–Al152": 3.77, "Al162–Al152": 4.25, "Al162–Al181": 4.36}, "new_bonds_angstrom": {"Al162–O259": 1.84}, "broken_bonds_angstrom": {"Al151–O259": 2.78, "Al152–O233": 2.55, "Al193–O261": 2.84}, "largest_move_of_a_host_atom_angstrom": {"within 5 Å": 0.78, "beyond": 0.27}, "included_correction_for_periodic_images_eV": 0.27, "near_atoms_angstrom": {"O261": [0.29, -2.11, 0.23], "Al181": [1.95, 0.51, -1.05], "Al152": [-0.98, -1.87, -0.92], "O230": [-1.38, -0.29, 1.94], "O253": [0.56, 1.52, -1.86], "Al175": [-0.25, -1.68, 1.88], "O233": [1.27, -1.13, -1.88], "Al162": [-1.38, 1.55, 1.58], "O255": [-1.68, -0.56, -1.92], "O270": [0.44, 2.01, 1.85], "O210": [2.75, -0.79, 0.05], "Al153": [-1.08, 1.04, -2.49], "O250": [2.48, 1.92, 0.07], "O217": [-2.48, -2.26, -0.01], "O262": [-3.01, 1.35, 0.65], "O231": [-1.23, 3.12, 0.51], "Al179": [2.24, -2.4, -0.95], "O266": [-1.04, -3.46, -1.8], "O240": [3.52, 0.71, -1.91], "Ga56": [1.28, -1.34, -3.72], "Al164": [-2.84, -0.15, 3.1], "O259": [-2.16, 1.69, 3.24], "O221": [-0.01, 4.28, -1.71], "O264": [1.61, -4.05, -1.64], "Al193": [0.1, -4.76, -0.76], "O232": [-1.54, -4.74, 0.28], "O246": [1.3, 4.94, 0.61], "O257": [-2.48, -0.6, 4.83], "Al168": [-2.96, 3.1, 4.11], "Al151": [-2.42, 0.86, 5.88], "O208": [-0.83, 1.43, 6.42], "O218": [-3.66, 2.06, 5.46], "O229": [-2.73, 0.15, 7.43]}}, "change of HSE06's formation energy in a cell of twice the area, eV": 0.03, "higher_forms_without_the_electronic_search": {"r²SCAN": [{"eV_higher": 0.75, "net_spin_moment_mu_B": 0, "new_bonds_angstrom": {"O139–Al185": 2.24, "Al152–O230": 1.77, "Al152–O262": 1.82, "Al162–O259": 1.87}, "broken_bonds_angstrom": {"Al151–O259": 2.84, "Al152–O233": 3.79, "Al152–O261": 3.45, "Al152–O266": 3.59, "Al164–O230": 3.47, "Al196–O262": 2.71}}]}}, {"charge": "+1", "formation_energy_eV": {"HSE06": 2.4, "HISS": 2.04, "r²SCAN": 3.54}, "in_HSE06": {"net_spin_moment_mu_B": 1, "atoms": [{"atom": "Al162", "bonds_angstrom": {"O230": 1.863, "O262": 1.878, "O270": 1.911, "O231": 1.912}, "bond_angles_degrees": [78.6, 84.0, 90.2, 102.4, 153.0, 166.9], "iao_charge": 1.14, "iao_charge_in_the_clean_stack": 1.34}, {"atom": "Al181", "bonds_angstrom": {"O240": 1.837, "O250": 1.884, "O210": 1.898, "O253": 1.907, "O233": 2.089}, "iao_charge": 1.21, "iao_charge_in_the_clean_stack": 1.28}, {"atom": "Al152", "bonds_angstrom": {"O261": 1.799, "O255": 1.821, "O266": 1.863, "O217": 1.895, "O233": 2.151}, "iao_charge": 1.24, "iao_charge_in_the_clean_stack": 1.26}, {"atom": "Al193", "bonds_angstrom": {"O246": 1.862, "O264": 1.876, "O221": 1.895, "O232": 1.939, "O266": 2.048}, "iao_charge": 1.3, "iao_charge_in_the_clean_stack": 1.28}, {"atom": "O261", "bonds_angstrom": {"Al152": 1.799, "Al175": 1.83, "Al179": 2.087}, "bond_angles_degrees": [102.4, 105.5, 136.6], "iao_charge": -0.87, "iao_charge_in_the_clean_stack": -0.85}], "distances_across_the_defect_angstrom": {"Al181–Al152": 3.52, "Al162–Al181": 3.63, "Al162–Al152": 3.66}, "broken_bonds_angstrom": {"Al193–O261": 2.49}, "largest_move_of_a_host_atom_angstrom": {"within 5 Å": 0.25, "beyond": 0.07}, "hirshfeld_spins": {"Al162": 0.29, "Al181": 0.14, "Al152": 0.09, "O230": 0.05}, "hyperfine_couplings_MHz": [{"atom": "Al162", "isotope": "Al-27", "isotropic": 369.7, "principal_values": [350.0, 350.3, 408.7]}, {"atom": "Al181", "isotope": "Al-27", "isotropic": 100.0, "principal_values": [93.2, 93.2, 113.5]}, {"atom": "O230", "isotope": "O-17", "isotropic": -63.4, "principal_values": [-77.2, -56.7, -56.3]}, {"atom": "O253", "isotope": "O-17", "isotropic": -60.4, "principal_values": [-71.9, -54.8, -54.5]}], "localised_orbitals": [{"eV": 3.13, "spin": "up", "filling": 1.0, "share_on_the_near_atoms": 0.91, "largest_shares": {"Al162": 0.3, "Al181": 0.12, "Al152": 0.07, "O253": 0.07}}, {"eV": 5.26, "spin": "down", "filling": 0.0, "share_on_the_near_atoms": 0.51, "largest_shares": {"Al162": 0.13, "Al181": 0.08, "Al152": 0.05, "O253": 0.04}}], "included_correction_for_periodic_images_eV": 0.1, "near_atoms_angstrom": {"Al162": [-1.08, 1.26, 1.05], "Al181": [1.86, 0.54, -0.95], "Al152": [-0.8, -1.77, -0.98], "O230": [-1.32, -0.33, 1.99], "O261": [0.38, -2.4, 0.23], "O233": [1.09, -1.2, -1.83], "Al175": [-0.19, -1.75, 1.84], "O253": [0.6, 1.59, -1.93], "O255": [-1.67, -0.54, -2.0], "O270": [0.5, 1.98, 1.85], "O210": [2.72, -0.82, 0.06], "Al153": [-1.06, 1.08, -2.5], "O250": [2.56, 1.94, 0.1], "O217": [-2.38, -2.19, -0.04], "O262": [-2.91, 1.29, 0.63], "O231": [-1.1, 3.05, 0.38], "Al179": [2.16, -2.43, -0.86], "O240": [3.44, 0.66, -1.89], "O266": [-1.03, -3.42, -1.81], "O264": [1.64, -4.06, -1.63], "O221": [0.03, 4.36, -1.75], "Al193": [0.14, -4.7, -0.71], "O232": [-1.53, -4.76, 0.28], "O246": [1.33, 4.92, 0.63]}}, "change of HSE06's formation energy in a cell of twice the area, eV": -0.03}, {"charge": "0", "formation_energy_eV": {"HSE06": 6.69, "HISS": 7.2, "r²SCAN": 7.02}, "in_HSE06": {"net_spin_moment_mu_B": 0, "atoms": [{"atom": "Al162", "bonds_angstrom": {"O230": 1.893, "O262": 1.963, "O270": 1.98, "O231": 2.009}, "bond_angles_degrees": [75.4, 79.7, 87.9, 100.6, 139.8, 153.3], "iao_charge": 0.95, "iao_charge_in_the_clean_stack": 1.34}, {"atom": "Al181", "bonds_angstrom": {"O250": 1.917, "O240": 1.919, "O253": 1.934, "O210": 1.942, "O233": 2.117}, "iao_charge": 1.1, "iao_charge_in_the_clean_stack": 1.28}, {"atom": "Al152", "bonds_angstrom": {"O255": 1.847, "O261": 1.866, "O217": 1.944, "O266": 1.95, "O233": 2.056}, "iao_charge": 1.12, "iao_charge_in_the_clean_stack": 1.26}], "distances_across_the_defect_angstrom": {"Al162–Al181": 3.24, "Al181–Al152": 3.28, "Al162–Al152": 3.3}, "largest_move_of_a_host_atom_angstrom": {"within 5 Å": 0.15, "beyond": 0.04}, "localised_orbitals": [{"eV": 3.33, "spin": "both", "filling": 1.0, "share_on_the_near_atoms": 0.92, "largest_shares": {"Al162": 0.28, "Al181": 0.15, "Al152": 0.11, "O230": 0.06}}], "included_correction_for_periodic_images_eV": 0.0, "near_atoms_angstrom": {"Al162": [-0.94, 1.09, 0.89], "Al181": [1.72, 0.53, -0.86], "Al152": [-0.74, -1.64, -0.95], "O233": [1.07, -1.24, -1.84], "O230": [-1.31, -0.36, 2.06], "Al175": [-0.17, -1.76, 1.79], "O261": [0.4, -2.58, 0.19], "O253": [0.6, 1.62, -1.99], "O255": [-1.69, -0.53, -2.07], "O270": [0.51, 1.99, 1.89], "O210": [2.71, -0.86, 0.07], "Al153": [-1.07, 1.1, -2.5], "O262": [-2.87, 1.24, 0.59], "O217": [-2.37, -2.16, -0.02], "O231": [-1.06, 3.01, 0.32], "O250": [2.57, 1.94, 0.12], "Al179": [2.17, -2.46, -0.86], "O240": [3.36, 0.65, -1.85], "O266": [-1.04, -3.37, -1.8]}}, "change of HSE06's formation energy in a cell of twice the area, eV": 0.0}], "to_add_to_HSE06's_formation_energies_eV": {"with O from amorphous Al₂O₃ that is in equilibrium with the element Al": -5.0}, "agreement_of_the_functionals": {"formation_energies_of_one_sign": "3 of 3"}, "run_times": ["r²SCAN relaxation in our DFT code, 8 runs (269 to 270 atoms): 60 to 265 s each on 16 vCPUs (AMD EPYC, Intel Xeon).", "search of the defect's forms with the learned potential PET-MAD, 2 runs (269 atoms): 326 to 388 s each on 16 vCPUs (AMD EPYC).", "r²SCAN single point with a search for lower states in our DFT code (270 atoms): 108 s on 16 vCPUs (AMD EPYC).", "r²SCAN rough single points on the proposed forms in our DFT code, 2 runs (269 atoms): 88 to 250 s each on 16 vCPUs (AMD EPYC 9755, Intel Xeon 6975P-C).", "r²SCAN relaxation in our DFT code, 7 runs (269 to 270 atoms): 10 to 15 s each on one H100.", "relaxations with a learned potential, and not DFT, 6 runs (269 atoms): 8 to 19 s each on one shared H100.", "r²SCAN single point with a search for lower states in our DFT code, 3 runs (269 atoms): 11 to 15 s each on one H100.", "HSE06 relaxation in our DFT code (270 atoms): 278 s on 16 vCPUs (AMD EPYC).", "HSE06 single point with a search for lower states in our DFT code (270 atoms): 558 s on 32 vCPUs (AMD EPYC).", "HSE06 relaxation in our DFT code, 7 runs (269 to 540 atoms): 15 to 65 s each on one H100.", "HSE06 single point with a search for lower states in our DFT code, 5 runs (269 atoms): 35 to 41 s each on one H100.", "HISS single point with a search for lower states in our DFT code, 3 runs (269 atoms): 49 to 51 s each on one H100.", "HISS single point with a search for lower states in our DFT code (270 atoms): 734 s on 32 vCPUs (AMD EPYC).", "TASK single point with a search for lower states in our DFT code, 3 runs (269 atoms): 11 to 14 s each on one H100.", "TASK single point with a search for lower states in our DFT code (270 atoms): 107 s on 16 vCPUs (AMD EPYC)."]}